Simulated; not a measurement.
{"formula": "TaCoRuIn", "space_group": "F-43m", "property": "altermagnetism and spin splitting", "method": {"name": "r²SCAN", "program": "dft", "known_error": "Its classing of a given order agreed with a second analysis for all 137 antiferromagnets in our tests, so it is as sure as the calculated order and structure."}, "notes": ["The values leave out spin–orbit coupling.", "The remaining notes are on the crystal's structure and ground state.", "r²SCAN puts the magnetic metals Cr, Fe and Co too low in energy beside many of their compounds, so one that has been made can seem unstable, most of all where that element is among its competing phases.", "r²SCAN can give a metal moments that are too large, or that the real one lacks, and can choose the wrong order."], "values": {"is_altermagnet": false, "largest_spin_moment_within_a_sphere_μB": 1.49}, "structure": {"cell": {"a": 6.257}, "sites": [["Ta", "4a", 0, 0, 0], ["Co", "4c", 0.25, 0.25, 0.25], ["Ru", "4d", 0.75, 0.75, 0.75], ["In", "4b", 0.5, 0.5, 0.5]], "relaxed_in": "r²SCAN", "starting_structure": "a calculated one from the Open Quantum Materials Database"}, "ground_state": {"method": "r²SCAN", "program": "dft", "energy_above_hull_meV_per_atom": 58, "magnetic_order": "antiferromagnetic"}, "notes_on_the_results": {"notes": ["In the calculated order, spins are opposed in 2/3 of the Co–Co pairs at 4.42 Å and in none at 6.26 Å. The real crystal's pattern can be another.", "It isn't an altermagnet, since a translation takes one spin's atoms to the other's, which makes the two spins' bands the same at every k-point. None of the orders that were searched is one."]}}